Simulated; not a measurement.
{"material": "amorphous SiO₂/largely crystalline HfO₂ with an oxide layer of 50% Lu and 50% Yb", "family": "dipole layers between amorphous silica and largely crystalline hafnia", "design": {"dopant": "Lu", "codopant": "Yb", "share": 50}, "added_cations_1e14_per_cm2": {"Lu": 3.63, "Yb": 3.63}, "method": "Learned potentials made this structure. NEP89 quenched the two films, and PET-MAD relaxed them, and then, with every mass set to 25 u, melted the middle of the stack at 5000 K, held it at 3200 K for 4.5 ps, cooled it to 1400 K in 9 ps and then to 100 K, and relaxed it. r²SCAN in VASP at 420 eV (PAW, Γ point, dipole correction) then relaxed it for up to 12 steps, towards 0.12 eV/Å. Atoms tagged 0 stayed where the potentials put them, and those tagged 2 moved as one body. A threshold shift is the vacuum step of a blank, which is the same stack with a layer of HfO₂, less this stack's. The learned potential is poor for open 4f shells, so it melted Lu in place of Yb, and only the DFT relaxation tells the two apart. There Yb is trivalent, with its 4f electrons held in the core, so their levels are left out of the gap. Our DFT code has no PAW file of Eu, Gd or Yb with 4f in the core, so VASP calculated these cells. The undoped ones are our DFT code's.", "check_against_measurements": "This method missed its check: for six elements, differences between mean shifts were 0.32 V off, where 0.25 was allowed and predicting no change gives 0.44. That supports a large change's direction, and not its size. The other quantities are unchecked. No measured shift was compared for Lu. No measured shift was compared for Yb.", "limits": "There is no silicon channel, gate metal or fixed charge, and the layer was put at the interface by hand. The potentials have no explicit long-range electrostatics. PET-MAD's energies favour large dipoles more than r²SCAN's do, so it probably exaggerates differences between layers. The slab's free faces can set its gap. The melt's height is fixed by an assumed volume for each oxide, which the added thickness mostly repeats.", "note": "This is one small glass. Its step scatters from glass to glass by 0.6 to 1.2 V, depending on the layer, so only the mean of many is a prediction. A state's shares are of its weight inside VASP's PAW spheres, and another division would give other shares.", "zero_of_the_shifts": "The blank only adds HfO₂ to HfO₂, which should shift nothing, yet its vacuum step lies 0.26 ± 0.05 V from that of the stack with no layer, for an unknown cause. So the zero of these shifts is unsure by about that much, and those from the blank were mostly more negative than the measured ones.", "threshold_shift_of_all_cells_V": {"mean": -0.288, "standard_error": 0.083, "cells": 128, "mean_from_the_stack_with_no_layer": -0.023}, "r2SCAN": {"vacuum_step_hafnia_less_silica_eV": -2.898, "slab_gap_eV": 3.402, "highest_filled_state_shares": {"Si": 0.01, "O": 0.91, "Hf": 0.0, "Lu": 0.01, "Yb": 0.07}, "lowest_empty_state_shares": {"Si": 0.0, "O": 0.16, "Hf": 0.84, "Lu": 0.0, "Yb": 0.0}, "threshold_shift_V": 0.966, "largest_force_left_eV_per_angstrom": 0.376, "dopants": {"Lu": {"effective_coordination_number": 5.43, "oxygen_bond_angstrom": 2.176, "share_of_its_oxygens_on_Si": 0.44, "share_of_its_oxygens_on_Hf": 0.67}, "Yb": {"effective_coordination_number": 5.46, "oxygen_bond_angstrom": 2.204, "share_of_its_oxygens_on_Si": 0.6, "share_of_its_oxygens_on_Hf": 0.5}}, "Si_O_Si_bridges": 38, "oxygens_on_one_Si": 20, "O_O_bonds": 0}, "structure_from_the_learned_potentials": {"cell_angstrom": [10.5, 10.5, 29.0], "elements": "Si O O O O Si Si O O O Si O Si O O Si Si O Si Si O O O O O O O Si O O Si O O O O O O O Si O Si Si O O Si O Si O O O O Si O O O O Si O O O Si O O Si O O Si O O Si Si Si O Hf Hf O O O O O O O O Hf O Hf O O O O O Hf O Hf O Hf O O O O O Hf Hf O O Hf Hf O O O O O Hf Hf O O O O Hf Hf O O O O Hf Hf O O O O Hf Hf O O Hf Hf O Hf Hf O O O Hf O O O O Lu O Yb Yb O O Yb O O Lu Lu O O O Yb O Lu", "tags": "00000101101101110010101010110010110000110110010101101101111000011010010022122212111111222121212112212111221211122211112212211211122222211221221111111111111111111111", "positions_angstrom": [[2.89, 8.423, 5.83], [7.888, 6.806, 6.178], [8.286, 2.009, 7.156], [9.665, 8.575, 5.682], [4.387, 8.602, 5.254], [1.625, 0.316, 13.941], [6.776, 9.222, 8.711], [4.139, 3.252, 9.901], [0.178, 0.904, 13.5], [8.072, 8.752, 7.847], [8.005, 8.724, 15.978], [9.847, 7.608, 9.838], [1.938, 3.24, 6.896], [7.065, 10.441, 9.749], [5.68, 7.123, 12.188], [9.194, 6.113, 9.905], [1.843, 8.073, 8.371], [3.144, 2.26, 6.417], [6.891, 7.497, 11.166], [1.388, 6.0, 6.371], [6.29, 2.138, 10.609], [4.971, 0.527, 5.664], [0.172, 8.235, 12.243], [1.742, 9.541, 5.472], [10.208, 5.133, 10.694], [8.966, 5.626, 8.366], [7.804, 6.2, 10.732], [8.222, 3.133, 16.125], [0.643, 9.047, 7.829], [0.4, 2.81, 6.592], [0.359, 1.158, 10.159], [2.182, 4.626, 6.134], [4.825, 1.848, 13.954], [2.042, 0.811, 15.48], [7.006, 9.18, 5.419], [5.868, 2.868, 6.109], [1.496, 6.551, 7.903], [10.315, 5.756, 6.074], [0.379, 8.52, 10.675], [6.308, 8.042, 9.729], [8.16, 8.385, 6.253], [6.688, 0.668, 11.176], [7.955, 0.834, 12.213], [10.125, 0.452, 6.202], [8.85, 5.644, 6.742], [10.05, 2.182, 11.076], [0.329, 9.528, 6.292], [0.026, 10.128, 10.67], [4.987, 1.571, 8.168], [8.922, 9.749, 15.083], [7.781, 9.603, 17.373], [9.874, 1.693, 7.174], [1.977, 1.44, 10.077], [5.39, 0.087, 11.992], [2.157, 7.042, 5.394], [1.852, 8.274, 9.974], [4.444, 0.428, 13.315], [1.931, 3.761, 11.124], [7.777, 8.578, 11.964], [5.635, 9.435, 7.584], [4.702, 1.822, 6.575], [6.578, 3.609, 8.47], [3.113, 8.473, 7.446], [0.862, 4.751, 11.786], [8.865, 7.401, 16.31], [1.97, 3.516, 8.481], [2.541, 2.969, 9.895], [10.328, 1.296, 8.658], [8.047, 4.34, 6.278], [5.517, 2.654, 9.292], [7.188, 3.207, 7.0], [5.518, 9.542, 5.971], [3.589, 2.172, 21.918], [0.089, 0.701, 23.311], [8.827, 6.052, 17.72], [7.085, 2.171, 21.923], [5.334, 4.658, 23.688], [5.34, 7.1, 23.739], [10.308, 0.668, 18.784], [5.341, 9.908, 23.684], [6.664, 8.244, 15.233], [10.311, 4.622, 18.404], [5.229, 8.749, 20.04], [3.55, 7.596, 19.184], [0.858, 9.415, 17.226], [3.571, 4.237, 19.484], [0.086, 4.699, 21.731], [0.083, 7.422, 21.926], [0.094, 9.95, 21.727], [5.53, 3.51, 20.06], [1.842, 9.905, 23.682], [7.136, 9.172, 19.196], [3.586, 4.7, 21.732], [0.317, 5.768, 19.916], [0.087, 2.174, 21.925], [6.769, 5.654, 19.88], [1.631, 3.438, 20.058], [3.587, 7.42, 21.928], [8.835, 4.659, 23.687], [8.868, 8.926, 20.071], [7.091, 7.418, 21.92], [9.175, 2.5, 12.845], [4.224, 0.335, 19.643], [2.305, 5.984, 19.626], [1.841, 1.847, 23.734], [3.59, 0.701, 23.309], [0.07, 2.636, 18.964], [8.833, 7.103, 23.746], [7.14, 7.234, 18.582], [3.651, 9.777, 18.17], [8.521, 2.243, 17.518], [3.593, 9.945, 21.728], [7.087, 5.952, 23.315], [8.835, 3.289, 22.213], [3.622, 4.297, 17.565], [0.846, 2.512, 17.094], [2.572, 3.703, 15.183], [8.77, 5.919, 20.054], [7.086, 0.703, 23.314], [8.837, 8.538, 22.211], [8.794, 2.88, 20.092], [1.835, 4.655, 23.687], [8.841, 9.912, 23.679], [10.38, 7.243, 18.601], [7.16, 2.575, 19.053], [1.836, 8.536, 22.211], [3.26, 7.46, 14.626], [1.325, 9.288, 14.407], [0.1, 4.021, 13.09], [5.335, 1.852, 23.741], [5.336, 3.291, 22.213], [5.34, 8.537, 22.212], [1.831, 7.097, 23.74], [7.088, 9.948, 21.73], [0.082, 5.951, 23.316], [0.234, 9.196, 19.114], [3.533, 2.006, 18.9], [1.838, 3.289, 22.211], [3.584, 5.95, 23.318], [3.368, 7.327, 17.294], [8.835, 1.851, 23.74], [7.088, 4.696, 21.732], [5.216, 7.577, 14.049], [7.263, 4.518, 18.351], [6.194, 0.717, 19.232], [8.921, 4.607, 16.198], [4.804, 6.03, 19.618], [3.266, 5.626, 15.869], [4.495, 9.654, 14.345], [10.27, 0.585, 16.407], [9.206, 9.685, 12.931], [1.1, 5.988, 15.505], [1.924, 8.648, 20.068], [2.983, 2.37, 16.683], [9.241, 2.369, 15.056], [6.657, 3.096, 15.875], [2.787, 9.108, 16.127], [5.835, 3.674, 14.038], [1.705, 5.969, 12.329], [7.609, 3.582, 13.02], [2.828, 0.509, 12.888], [1.283, 7.246, 13.839], [5.117, 5.632, 14.666], [0.483, 4.044, 15.265]]}, "structure_after_r2SCAN": {"cell_angstrom": [10.5, 10.5, 29.0], "elements": "Si O O O O Si Si O O O Si O Si O O Si Si O Si Si O O O O O O O Si O O Si O O O O O O O Si O Si Si O O Si O Si O O O O Si O O O O Si O O O Si O O Si O O Si O O Si Si Si O Hf Hf O O O O O O O O Hf O Hf O O O O O Hf O Hf O Hf O O O O O Hf Hf O O Hf Hf O O O O O Hf Hf O O O O Hf Hf O O O O Hf Hf O O O O Hf Hf O O Hf Hf O Hf Hf O O O Hf O O O O Lu O Yb Yb O O Yb O O Lu Lu O O O Yb O Lu", "tags": "00000101101101110010101010110010110000110110010101101101111000011010010022122212111111222121212112212111221211122211112212211211122222211221221111111111111111111111", "positions_angstrom": [[2.89, 8.423, 5.83], [7.888, 6.806, 6.178], [8.286, 2.009, 7.156], [9.665, 8.575, 5.682], [4.387, 8.602, 5.254], [1.814, 0.36, 13.765], [6.776, 9.222, 8.711], [4.165, 3.275, 9.868], [0.382, 0.938, 13.297], [8.072, 8.752, 7.847], [8.293, 8.782, 15.774], [9.872, 7.64, 9.788], [1.938, 3.24, 6.896], [7.062, 10.436, 9.762], [5.748, 7.108, 12.144], [9.252, 6.133, 9.876], [1.843, 8.073, 8.371], [3.144, 2.26, 6.417], [6.956, 7.511, 11.13], [1.388, 6.0, 6.371], [6.306, 2.156, 10.603], [4.971, 0.527, 5.664], [0.19, 8.19, 12.2], [1.742, 9.541, 5.472], [10.305, 5.178, 10.642], [8.966, 5.626, 8.366], [7.89, 6.218, 10.752], [8.526, 3.154, 15.967], [0.643, 9.047, 7.829], [0.4, 2.81, 6.592], [0.415, 1.168, 10.127], [2.182, 4.626, 6.134], [4.896, 1.85, 14.321], [2.198, 0.857, 15.31], [7.006, 9.18, 5.419], [5.868, 2.868, 6.109], [1.496, 6.551, 7.903], [10.315, 5.756, 6.074], [0.416, 8.516, 10.643], [6.33, 8.021, 9.709], [8.16, 8.385, 6.253], [6.799, 0.723, 11.173], [8.118, 0.922, 12.121], [10.125, 0.452, 6.202], [8.85, 5.644, 6.742], [10.149, 2.257, 11.005], [0.329, 9.528, 6.292], [0.078, 10.138, 10.675], [4.987, 1.571, 8.168], [9.22, 9.815, 14.914], [8.141, 9.651, 17.177], [9.874, 1.693, 7.174], [2.036, 1.422, 10.049], [5.617, 0.214, 12.185], [2.157, 7.042, 5.394], [1.89, 8.28, 9.971], [4.622, 0.495, 13.449], [2.01, 3.759, 11.116], [7.805, 8.638, 11.908], [5.635, 9.435, 7.584], [4.702, 1.822, 6.575], [6.578, 3.609, 8.47], [3.113, 8.473, 7.446], [0.965, 4.801, 11.72], [9.136, 7.426, 16.034], [1.97, 3.516, 8.481], [2.579, 2.964, 9.87], [10.328, 1.296, 8.658], [8.047, 4.34, 6.278], [5.531, 2.656, 9.279], [7.188, 3.207, 7.0], [5.518, 9.542, 5.971], [3.964, 2.208, 21.622], [0.463, 0.738, 23.015], [9.19, 6.099, 17.455], [7.459, 2.208, 21.626], [5.708, 4.695, 23.391], [5.714, 7.136, 23.442], [10.702, 0.703, 18.571], [5.715, 9.945, 23.388], [6.929, 8.362, 15.04], [10.641, 4.659, 18.181], [5.594, 8.772, 19.78], [3.913, 7.602, 18.948], [1.149, 9.427, 16.996], [3.942, 4.237, 19.178], [0.46, 4.736, 21.434], [0.458, 7.459, 21.629], [0.468, 9.987, 21.43], [5.882, 3.527, 19.796], [2.216, 9.942, 23.386], [7.49, 9.217, 18.968], [3.961, 4.736, 21.436], [0.66, 5.833, 19.642], [0.461, 2.21, 21.628], [7.146, 5.722, 19.605], [2.034, 3.435, 19.79], [3.962, 7.457, 21.632], [9.209, 4.695, 23.39], [9.233, 8.97, 19.818], [7.466, 7.455, 21.623], [9.307, 2.555, 12.768], [4.585, 0.374, 19.344], [2.664, 6.0, 19.354], [2.216, 1.884, 23.438], [3.964, 0.738, 23.013], [0.452, 2.679, 18.694], [9.207, 7.14, 23.449], [7.52, 7.288, 18.337], [3.988, 9.798, 17.913], [8.917, 2.271, 17.34], [3.968, 9.982, 21.431], [7.462, 5.989, 23.018], [9.21, 3.325, 21.917], [3.984, 4.3, 17.278], [1.196, 2.577, 16.874], [2.882, 3.775, 14.923], [9.139, 5.995, 19.816], [7.46, 0.74, 23.017], [9.211, 8.575, 21.914], [9.157, 2.91, 19.843], [2.209, 4.692, 23.39], [9.215, 9.948, 23.382], [10.724, 7.288, 18.327], [7.52, 2.611, 18.811], [2.211, 8.573, 21.914], [3.446, 7.446, 14.446], [1.611, 9.315, 14.186], [0.208, 4.083, 13.026], [5.709, 1.888, 23.444], [5.71, 3.327, 21.916], [5.714, 8.573, 21.915], [2.205, 7.134, 23.444], [7.462, 9.985, 21.433], [0.457, 5.988, 23.02], [0.581, 9.228, 18.872], [3.941, 2.027, 18.576], [2.212, 3.326, 21.914], [3.958, 5.987, 23.022], [3.687, 7.363, 17.074], [9.209, 1.888, 23.444], [7.463, 4.733, 21.435], [5.419, 7.607, 13.985], [7.66, 4.557, 18.138], [6.564, 0.746, 18.97], [9.223, 4.626, 15.979], [5.174, 6.053, 19.321], [3.489, 5.672, 15.697], [4.642, 9.693, 14.433], [10.574, 0.634, 16.232], [9.315, 9.737, 12.773], [1.331, 5.963, 15.44], [2.28, 8.666, 19.802], [3.442, 2.36, 16.274], [9.5, 2.358, 14.897], [6.938, 3.084, 15.858], [3.042, 9.12, 15.932], [6.002, 3.712, 14.101], [1.826, 6.015, 12.247], [7.723, 3.608, 13.064], [3.096, 0.621, 12.823], [1.387, 7.262, 13.769], [5.426, 5.702, 14.666], [0.794, 4.027, 15.121]]}, "run_times": ["melt and quench of 2 cells with the learned potential PET-MAD, 64 runs (164 atoms): 2,031 to 5,452 s each on 4 vCPUs (AMD EPYC, Intel Xeon).", "r²SCAN relaxation in VASP, 128 runs (164 atoms): 2,058 to 8,592 s each on 16 vCPUs (AMD EPYC, Intel Xeon).", "HSE06 single point in VASP, 4 runs (164 atoms): 1,301 to 2,022 s each on 16 vCPUs (AMD EPYC, Intel Xeon)."]}